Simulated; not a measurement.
{"formula": "SrIrPdGaSn", "space_group": "P4/nmm", "property": "Bader charges", "method": {"name": "r²SCAN, with Bader's analysis of the density", "program": "our DFT code", "known_error": "In our tests on over 100 crystals, our DFT code's and VASP's mean charges of an element differed by 0.01 e in the median, and by about 0.3 e at most, in perchlorates, where our DFT code's match a calculation with all the electrons."}, "notes": ["A Bader charge is not an oxidation state: in a salt it's usually smaller, and in an alloy it also counts how the atoms share the space.", "Our own script averages the atoms' charges, and gives any maximum of the density on a bond between two like atoms of a non-metal or metalloid to those atoms.", "Electrons between the atoms, as in an electride, count as an atom's unless the density has a maximum there.", "The values leave out spin–orbit coupling."], "structure": {"origin_choice": 2, "cell": {"a": 4.418, "c": 10.798}, "sites": [["Sr", "2c", 0.25, 0.25, 0.2525], ["Ir", "2a", 0.75, 0.25, 0], ["Pd", "2c", 0.25, 0.25, 0.6168], ["Ga", "2b", 0.75, 0.25, 0.5], ["Sn", "2c", 0.25, 0.25, 0.8677]], "relaxed_in": "r²SCAN", "starting_structure": "a calculated one from the Open Quantum Materials Database"}, "values": {"mean_charges_e": {"Sr": 1.42, "Ir": -0.99, "Pd": -1.03, "Ga": 0.22, "Sn": 0.39}, "mean_basin_volumes_Å3": {"Sr": 18.5, "Ir": 24.0, "Pd": 24.5, "Ga": 17.6, "Sn": 20.8}}, "ground_state": {"method": "r²SCAN", "program": "our DFT code", "energy_above_hull_meV_per_atom": 75, "magnetic_order": "none"}, "run_times": {"this_property": ["Our DFT code, r²SCAN single point with Bader charges (10 atoms, 384 k-points): 45 s on 4 vCPUs (Intel Xeon)."]}}